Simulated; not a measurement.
{"formula": "EuSe", "space_group": "Fm-3m", "property": "magnetic ordering temperature, exchange couplings and magnons", "method": {"name": "r²SCAN+U (U = 5.4 eV on Eu) linear response, with a classical Monte Carlo", "program": "The DFT code and UppASD 6.0.2"}, "notes": ["These values belong to the calculated collinear order, which may well not be the real one, and another order would have others.", "The spins are turned slightly, with all the electrons free to relax, and the energy is mapped on E = −Σ J e·e over pairs of unit vectors, so a positive J favours parallel spins.", "The model leaves out anisotropy, which can hold a collinear order against a small gain.", "The Curie–Weiss temperature is much rougher than an ordering temperature, and can have the wrong sign where couplings compete.", "A coupling's neighbours are the number of such pairs that an atom of its first site has, on average.", "The remaining notes are on the crystal's structure and ground state.", "r²SCAN can make the volume of a compound of divalent Eu 5% too small."], "caution": "Some of these results are doubtful; see the notes after them.", "values": {"curie_temperature_K": null, "mean_field_temperature_K": null, "curie_weiss_temperature_K": 13, "model_keeps_the_order": false, "magnon_bandwidth_meV": null, "mean_spins_with_what_they_induce_μB": {"Eu": 7.0}, "chief_couplings": [{"pair": "Eu–Eu", "distance_Å": 4.3, "neighbours": 12, "J_meV": 0.7}, {"pair": "Eu–Eu", "distance_Å": 6.08, "neighbours": 6, "J_meV": -0.86}]}, "measured": ["The measured magnetic order is antiferromagnetic, in a ↑↓↑↓ stacking of ferromagnetic (111) planes, at low temperature (quoted by Terry et al., AIP Advances, 2016).", "The measured Néel temperature is about 4.6 K (quoted by Serha et al., arXiv:2610.21733, 2026).", "A real order can be non-collinear, or repeat over a longer distance than any of the few arrangements that are calculated.", "Measured: Curie-Weiss temperature 9 K (undoped).", "Measured: Curie-Weiss temperature 9 K (NaCl type)."], "structure": {"cell": {"a": 6.078}, "sites": [["Eu", "4a", 0, 0, 0], ["Se", "4b", 0.5, 0.5, 0.5]], "relaxed_in": "r²SCAN+rVV10", "starting_structure": "a measured one from the Crystallography Open Database"}, "ground_state": {"method": "r²SCAN+rVV10", "program": "dft", "energy_above_hull_meV_per_atom": 0, "magnetic_order": "ferromagnetic"}, "notes_on_the_results": {"notes": ["Europium's couplings are weak, so they can be sensitive to the PAW data, to the U, and to the orbitals on which that acts, which here are orthogonalised pseudo-atomic ones.", "In this calculation it is an insulator, with a gap of 0.73 eV. That is judged on a k-mesh, between whose points so narrow a gap may close.", "All of one atom's couplings add up to: Eu +3.32 meV. The model fades them out between 7 and 14 Å, and each sum is of the faded ones, though the chief couplings are given whole.", "Cooled in UppASD, the model ends in another collinear order, 0.98 meV per spin below this order. That gain is 37.2% of the cooled state's energy. In that state the Eu–Eu pairs at 4.30 Å that are parallel in this order have a mean cosine of 0.00, and the Eu–Eu pairs at 6.08 Å that are parallel in this order have a mean cosine of −1.00.", "In a classical Monte Carlo (UppASD) the cooled state orders at 12 K, against 20 K in mean field. Since that state isn't the collinear order that was calculated, neither of its temperatures is given as a value. Couplings from small turns may not hold so far from the calculated order, so they suggest only that turning some spins would lower it.", "The response is on a k-mesh of 512 points, with a smearing of 0.05 eV.", "The remaining notes are on the crystal's structure and ground state.", "Its volume ends 5% smaller than in the measured structure from which it began, which is beyond the usual error.", "r²SCAN puts europium's filled 4f states too high, which often closes a gap, and then makes its magnetic order unreliable. In that functional the crystal's electrons nearly fill whole bands, so the real one may well be a semiconductor.", "r²SCAN+rVV10 can choose the wrong magnetic order in a metal."]}, "run_times": {"this_property": ["r²SCAN+U single point (2 atoms, 7×7×7 k-mesh, spin-polarised, light settings): 6 s on 4 vCPUs (AMD EPYC).", "r²SCAN+U single point with exchange couplings (2 atoms, 8×8×8 k-mesh, spin-polarised): 2.5 min on 4 vCPUs (Intel Xeon).", "UppASD, classical Heisenberg Monte Carlo temperature scan with the model's ground state (1 spin and 100 couplings per cell, supercells of some thousands of spins): 2.4 min on 2 vCPUs (Intel Xeon).", "Together these used 15 vCPU-minutes."]}}